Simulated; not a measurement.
{"formula": "NaTl2YBr6", "space_group": "P2_1/c", "property": "relaxed structure and formation energy", "method": {"name": "r²SCAN+rVV10", "program": "our DFT code"}, "notes": ["A learned potential took the relaxation's first steps, and DFT finished it. No distortion of lower symmetry was looked for, except any that an order of spins or orbitals brings, so the crystal may be unstable against one.", "The values with spin–orbit coupling rest on a further run, with no atom moved. All the others leave it out. In our tests on six compounds, our DFT code and VASP differed by 0.01 eV per atom on average in the coupling's effect on the formation energy.", "The hull is built from a list of measured and predicted phases of these elements, in the same method. Most of those were relaxed by a learned potential and then loosely by DFT, which in a few left the potential's cell as it was.", "In our tests the cohesive energies of 22 transition metals missed by 0.4 eV per atom on average, and a compound carries its elements' errors in proportion.", "Without spin–orbit coupling, which lowers free atoms of Tl, Pb, Bi and Po, the cohesive energy is too high.", "A label such as Br1 counts that element's sites, in the structure's order.", "The formation energy is relative to bcc Na, hcp Tl, hcp Y (ferromagnetic in r²SCAN+rVV10, unlike the real metal; the moments lower that metal by about 40 meV per Y atom) and solid Br₂.", "Our list of phases has no other structure of this formula, so none was compared.", "The gap of a halide in r²SCAN+rVV10 is typically 25 to 35% too narrow, by our tests.", "With spin–orbit coupling a gap in r²SCAN+rVV10 is usually too narrow, so it needn't be nearer the real one than the gap without."], "structure": {"cell": {"a": 7.377, "b": 8.015, "c": 13.007, "beta": 123.37}, "sites": [["Na", "2a", 0, 0, 0], ["Tl", "4e", 0.2151, 0.0871, 0.7483], ["Y", "2d", 0.5, 0, 0.5], ["Br", "4e", 0.1396, 0.183, 0.4526], ["Br", "4e", 0.2749, 0.7001, 0.4515], ["Br", "4e", 0.3589, 0.0203, 0.2532]], "relaxed_in": "r²SCAN+rVV10", "before_relaxation": {"source": "a calculated one from the Open Quantum Materials Database", "space_group": "P2_1/c", "cell": {"a": 7.68, "b": 8, "c": 13.425, "beta": 124.61}, "sites": [["Na", "2a", 0, 0, 0], ["Tl", "4e", 0.2273, 0.0797, 0.7499], ["Y", "2d", 0.5, 0, 0.5], ["Br", "4e", 0.1481, 0.1867, 0.4483], ["Br", "4e", 0.2734, 0.7014, 0.4535], ["Br", "4e", 0.3581, 0.016, 0.2562]]}}, "values": {"formation_energy_eV_per_atom": -1.615, "energy_above_hull_meV_per_atom": 13, "cohesive_energy_eV_per_atom": 3.52, "band_gap_eV": 4.03, "gap_is_direct": false, "least_direct_gap_eV": 4.08, "density_g_per_cm3": 5.17, "volume_Å3_per_atom": 32.11, "magnetic_order": "none", "formation_energy_with_spin_orbit_eV_per_atom": -1.577, "band_gap_with_spin_orbit_eV": 3.78, "least_direct_gap_with_spin_orbit_eV": 3.82, "dimensions_of_bonding": 3, "is_polar": false, "nearest_neighbours_Å": {"Y–Br": 2.78, "Na–Br": 2.88, "Tl–Br": 3.27}, "neighbours": {"Na": "6 Br (2 at 2.88, 2 at 2.91 and 2 at 2.93 Å) [NaBr₆ octahedron, angles 86 to 94°]", "Tl": "8 Br at 3.27 to 3.75 Å [1 more Br at 4.31 Å]", "Y": "6 Br (2 at 2.78 and 4 at 2.79 Å) [YBr₆ octahedron]", "Br1": "1 Y at 2.79 Å, 1 Na at 2.93 Å and 3 Tl (1 at 3.29, 1 at 3.52 and 1 at 3.65 Å)", "Br2": "1 Y at 2.79 Å, 1 Na at 2.91 Å and 3 Tl (1 at 3.35, 1 at 3.52 and 1 at 3.75 Å)", "Br3": "1 Y at 2.78 Å, 1 Na at 2.88 Å and 2 Tl at 3.27 and 3.31 Å"}, "lowest_mixture_of_other_formulas": [{"formula": "Tl2YBr5", "space_group": "Pnma", "share_of_atoms": 0.8, "formation_energy_eV_per_atom": -1.586, "structure_is_by_analogy": true}, {"formula": "NaBr", "space_group": "Fm-3m", "share_of_atoms": 0.2, "formation_energy_eV_per_atom": -1.8, "structure_is_from": "the Materials Project"}], "energy_above_that_mixture_meV_per_atom": 13}, "notes_on_the_results": {"notes": ["Through its 6 Br, Na shares faces with 2 Tl, edges with 4 Tl, and corners with 2 Tl and 6 Y. Through its 8 Br, Tl shares faces with 1 Na and 1 Y, edges with 2 Na, 4 Tl and 2 Y, and corners with 1 Na, 6 Tl and 1 Y. Through its 6 Br, Y shares faces with 2 Tl, edges with 4 Tl, and corners with 6 Na and 2 Tl.", "No moments survive from a start with parallel spins.", "The band gap is indirect, from a point near k = (0, 0.33, 0) to the zone-boundary point k = (0.5, 0, 0). The least direct gap lies at the zone-boundary point k = (0.5, 0, 0). Here k is in the reciprocal axes of the conventional cell."], "on_the_method": {"known_error": "On compounds with a large volume per atom in our tests, it missed measured formation enthalpies by 0.06 eV per atom and volumes by 1.7% on average. Its competing phases and elements may have used any of our builds. Put on one zero, their energies agreed within 0.13 meV per atom in nine of ten, but about one magnetic run in fifty ended in another state."}}, "run_times": {"relaxation_and_ground_state": ["The learned potential PET-MAD, first guess at the structure, which DFT may not use (20 atoms): 12 s on 4 vCPUs (AMD EPYC).", "Our DFT code, r²SCAN+rVV10 single point (20 atoms, 18 k-points, spin-polarised): 7 s on 16 vCPUs (Intel Xeon).", "Our DFT code, r²SCAN+rVV10 single point (20 atoms, 12 k-points): 8 s on 4 vCPUs (Intel Xeon).", "Our DFT code, r²SCAN+rVV10 relaxation, 2 runs (20 atoms): 14 s (18 k-points, 6 steps) and 15 s (75 k-points, 2 steps) on 16 vCPUs (Intel Xeon).", "Our DFT code, r²SCAN+rVV10 single point with band energies, 2 runs (20 atoms, 18 k-points): 13 s (bands at 32 k-points) and 23 s (bands at 70 k-points) on 16 vCPUs (Intel Xeon).", "Our DFT code, r²SCAN+rVV10+SOC single point with band energies, 2 runs (20 atoms, 12 k-points): 21 s (bands at 13 k-points) and 28 s (with a search for the band edges over many further k-points) on 16 vCPUs (Intel Xeon).", "Together these used 34 vCPU-minutes."]}}